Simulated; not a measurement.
{"series": "Ions by the loss of Me from MMe3(OH), in the gas", "what_changes": "the central atom, M", "about": "These values are gathered from the members' own records, and the series may have further members that aren't given here. A pair of members is compared in the methods that have both. The methods disagree on it if two put it in opposite orders, each by more than any stated margin, and it's otherwise too close to tell if one is within that margin. Signs are counted likewise. A percentage is null where the mean size is within the margin. Agreement between methods doesn't show that they're right.", "quantities": [{"quantity": "the threshold at 0 K of dissociative attachment, with the electron on what is lost, in eV", "methods_and_checks": ["A threshold is the least energy that an electron has to bring for the parts at rest, with no barrier or resonance calculated, and a negative one means that the step gives out energy. Single points in PySCF, in a triple-zeta basis with diffuse functions (quadruple zeta for CCSD(T)), on ωB97X-D3(BJ) structures, with a shared spin–orbit shift and, unless the value is vertical, zero-point energy. A member may never have been made. Each ion has the lowest form that any start reached. Other isomers weren't searched for, and may lie lower. Thresholds of attachment aren't checked against measurements."], "members": [{"member": "e⁻ + PtMe3(OH) → PtMe2(OH) + CH3⁻", "ωB97M-V": 2.02, "PBE0-D3(BJ)": 2.11, "r²SCAN-D4": 2.06, "B2GP-PLYP-D3(BJ)": 2.24, "CCSD(T)": 2.15}, {"member": "e⁻ + SiMe3(OH) → SiMe2(OH) + CH3⁻", "ωB97M-V": 4.0, "PBE0-D3(BJ)": 3.89, "r²SCAN-D4": 3.78, "B2GP-PLYP-D3(BJ)": 3.93, "CCSD(T)": 3.93}, {"member": "e⁻ + GeMe3(OH) → GeMe2(OH) + CH3⁻", "ωB97M-V": 3.35, "PBE0-D3(BJ)": 3.38, "r²SCAN-D4": 3.25, "B2GP-PLYP-D3(BJ)": 3.41, "CCSD(T)": 3.41}, {"member": "e⁻ + SnMe3(OH) → SnMe2(OH) + CH3⁻", "ωB97M-V": 2.88, "PBE0-D3(BJ)": 2.9, "r²SCAN-D4": 2.75, "B2GP-PLYP-D3(BJ)": 2.91, "CCSD(T)": 2.91}], "agreement": {"margin": 0.05, "all methods": {"on_each_member's_sign": {"agree": 4, "disagree": 0}, "on_each_pair's_order": {"agree": 6, "disagree": 0}}, "PBE0-D3(BJ) against ωB97M-V": {"on_each_member's_sign": {"agree": 4, "disagree": 0}, "on_each_pair's_order": {"agree": 6, "disagree": 0}, "mean_difference": 0.0075, "mean_absolute_difference_as_percent_of_the_mean_size": 2.0, "mean_absolute_difference_in_changes_between_members_as_percent_of_their_mean_size": 9.5}, "r²SCAN-D4 against ωB97M-V": {"on_each_member's_sign": {"agree": 4, "disagree": 0}, "on_each_pair's_order": {"agree": 6, "disagree": 0}, "mean_difference": -0.103, "mean_absolute_difference_as_percent_of_the_mean_size": 4.0, "mean_absolute_difference_in_changes_between_members_as_percent_of_their_mean_size": 12.6}, "B2GP-PLYP-D3(BJ) against ωB97M-V": {"on_each_member's_sign": {"agree": 4, "disagree": 0}, "on_each_pair's_order": {"agree": 6, "disagree": 0}, "mean_difference": 0.06, "mean_absolute_difference_as_percent_of_the_mean_size": 3.1, "mean_absolute_difference_in_changes_between_members_as_percent_of_their_mean_size": 14.0}, "CCSD(T) against ωB97M-V": {"on_each_member's_sign": {"agree": 4, "disagree": 0}, "on_each_pair's_order": {"agree": 6, "disagree": 0}, "mean_difference": 0.0375, "mean_absolute_difference_as_percent_of_the_mean_size": 2.4, "mean_absolute_difference_in_changes_between_members_as_percent_of_their_mean_size": 9.8}}}, {"quantity": "the threshold at 0 K of dissociative ionisation, in eV", "methods_and_checks": ["A threshold is the least energy that an electron has to bring for the parts at rest, with no barrier or resonance calculated, and a negative one means that the step gives out energy. Single points in PySCF, in a triple-zeta basis with diffuse functions (quadruple zeta for CCSD(T)), on ωB97X-D3(BJ) structures, with a shared spin–orbit shift and, unless the value is vertical, zero-point energy. A member may never have been made. Each ion has the lowest form that any start reached. Other isomers weren't searched for, and may lie lower. The check that follows covers only the members that are marked as within it. On 16 measured thresholds of dissociative ionisation (of halomethanes, three hydrides and three carbonyls), ωB97M-V is off by a mean of 0.25 eV (2.1%), which passes the limit of 3% that was set beforehand, as do its trends."], "members": [{"member": "e⁻ + PtMe3(OH) → PtMe2(OH)⁺ + CH3 + 2 e⁻", "ωB97M-V": 9.97, "PBE0-D3(BJ)": 9.85, "r²SCAN-D4": 9.7, "B2GP-PLYP-D3(BJ)": 9.96, "CCSD(T)": 10.05}, {"member": "e⁻ + SiMe3(OH) → SiMe2(OH)⁺ + CH3 + 2 e⁻", "ωB97M-V": 10.07, "PBE0-D3(BJ)": 10.04, "r²SCAN-D4": 9.92, "B2GP-PLYP-D3(BJ)": 10.0, "CCSD(T)": 10.17}, {"member": "e⁻ + SnMe3(OH) → SnMe2(OH)⁺ + CH3 + 2 e⁻", "ωB97M-V": 9.55, "PBE0-D3(BJ)": 9.43, "r²SCAN-D4": 9.31, "B2GP-PLYP-D3(BJ)": 9.45, "CCSD(T)": 9.6}], "agreement": {"margin": 0.05, "all methods": {"on_each_member's_sign": {"agree": 3, "disagree": 0}, "on_each_pair's_order": {"agree": 2, "disagree": 0, "too_close_to_tell": 1}}, "PBE0-D3(BJ) against ωB97M-V": {"on_each_member's_sign": {"agree": 3, "disagree": 0}, "on_each_pair's_order": {"agree": 3, "disagree": 0}, "mean_difference": -0.09, "mean_absolute_difference_as_percent_of_the_mean_size": 0.9, "mean_absolute_difference_in_changes_between_members_as_percent_of_their_mean_size": 17.3}, "r²SCAN-D4 against ωB97M-V": {"on_each_member's_sign": {"agree": 3, "disagree": 0}, "on_each_pair's_order": {"agree": 3, "disagree": 0}, "mean_difference": -0.22, "mean_absolute_difference_as_percent_of_the_mean_size": 2.2, "mean_absolute_difference_in_changes_between_members_as_percent_of_their_mean_size": 23.1}, "B2GP-PLYP-D3(BJ) against ωB97M-V": {"on_each_member's_sign": {"agree": 3, "disagree": 0}, "on_each_pair's_order": {"agree": 2, "disagree": 0, "too_close_to_tell": 1}, "mean_difference": -0.06, "mean_absolute_difference_as_percent_of_the_mean_size": 0.6, "mean_absolute_difference_in_changes_between_members_as_percent_of_their_mean_size": 17.3}, "CCSD(T) against ωB97M-V": {"on_each_member's_sign": {"agree": 3, "disagree": 0}, "on_each_pair's_order": {"agree": 3, "disagree": 0}, "mean_difference": 0.0767, "mean_absolute_difference_as_percent_of_the_mean_size": 0.8, "mean_absolute_difference_in_changes_between_members_as_percent_of_their_mean_size": 9.6}}}, {"quantity": "the threshold at 0 K of dissociative attachment, with the electron on what remains, in eV", "methods_and_checks": ["A threshold is the least energy that an electron has to bring for the parts at rest, with no barrier or resonance calculated, and a negative one means that the step gives out energy. Single points in PySCF, in a triple-zeta basis with diffuse functions (quadruple zeta for CCSD(T)), on ωB97X-D3(BJ) structures, with a shared spin–orbit shift and, unless the value is vertical, zero-point energy. A member may never have been made. Each ion has the lowest form that any start reached. Other isomers weren't searched for, and may lie lower. Thresholds of attachment aren't checked against measurements."], "members": [{"member": "e⁻ + PtMe3(OH) → PtMe2(OH)⁻ + CH3", "ωB97M-V": -0.17, "PBE0-D3(BJ)": -0.07, "r²SCAN-D4": -0.08, "B2GP-PLYP-D3(BJ)": -0.13, "CCSD(T)": -0.2}, {"member": "e⁻ + SiMe3(OH) → SiMe2(OH)⁻ + CH3", "ωB97M-V": 3.05, "PBE0-D3(BJ)": 3.04, "r²SCAN-D4": 2.92, "B2GP-PLYP-D3(BJ)": 3.04, "CCSD(T)": 3.0}, {"member": "e⁻ + SnMe3(OH) → SnMe2(OH)⁻ + CH3", "ωB97M-V": 1.06, "PBE0-D3(BJ)": 1.07, "r²SCAN-D4": 0.84, "B2GP-PLYP-D3(BJ)": 1.0, "CCSD(T)": 1.04}], "agreement": {"margin": 0.05, "all methods": {"on_each_member's_sign": {"agree": 3, "disagree": 0}, "on_each_pair's_order": {"agree": 3, "disagree": 0}}, "PBE0-D3(BJ) against ωB97M-V": {"on_each_member's_sign": {"agree": 3, "disagree": 0}, "on_each_pair's_order": {"agree": 3, "disagree": 0}, "mean_difference": 0.0333, "mean_absolute_difference_as_percent_of_the_mean_size": 2.8, "mean_absolute_difference_in_changes_between_members_as_percent_of_their_mean_size": 3.4}, "r²SCAN-D4 against ωB97M-V": {"on_each_member's_sign": {"agree": 3, "disagree": 0}, "on_each_pair's_order": {"agree": 3, "disagree": 0}, "mean_difference": -0.0867, "mean_absolute_difference_as_percent_of_the_mean_size": 10.3, "mean_absolute_difference_in_changes_between_members_as_percent_of_their_mean_size": 9.6}, "B2GP-PLYP-D3(BJ) against ωB97M-V": {"on_each_member's_sign": {"agree": 3, "disagree": 0}, "on_each_pair's_order": {"agree": 3, "disagree": 0}, "mean_difference": -0.01, "mean_absolute_difference_as_percent_of_the_mean_size": 2.6, "mean_absolute_difference_in_changes_between_members_as_percent_of_their_mean_size": 3.1}, "CCSD(T) against ωB97M-V": {"on_each_member's_sign": {"agree": 3, "disagree": 0}, "on_each_pair's_order": {"agree": 3, "disagree": 0}, "mean_difference": -0.0333, "mean_absolute_difference_as_percent_of_the_mean_size": 2.3, "mean_absolute_difference_in_changes_between_members_as_percent_of_their_mean_size": 0.9}}}]}